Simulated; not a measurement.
{"formula": "C11H17NO6", "space_group": "P2_1", "property": "orbital make-up of the electronic states", "method": {"name": "r²SCAN+rVV10, with Löwdin's projections of the states", "program": "our DFT code", "known_error": "In our tests on 61 crystals, our DFT code and VASP agreed within 0.05 eV on a centre and 1 point on a share nine times in ten, but another choice of orbitals often changes a share by 10 to 60% of itself, and typically moves a centre by 0.1 eV, or by 0.3 for an early metal's d and 0.7 for a metal's p."}, "notes": ["Our DFT code projects the states on free atoms' orbitals, made orthogonal by Löwdin's method, and our own script averages over energy, so counts and shares are approximate.", "A shell's centre is the mean energy of the middle 80% of its filled states, over all its element's atoms, and its marks are the means around their 10% and 90% points. Its count includes its share of the bonds, so a formally empty shell has one too.", "Energies are from the valence-band top, and states are counted down to −12 eV. A shell may have gaps between its marks, so its centre is a mean and needn't be a level. Weight in a distant band can pull a mark far out, and the centre too.", "The shares of the highest filled and the lowest empty state are means over any states that are degenerate with them. Those within 0.3 eV can differ, since a flatter band nearby can outweigh that state.", "The rest of the states lies in shells that aren't named, such as most elements' outer s, or in no orbital, as between the atoms.", "The remaining notes are on the crystal's structure and ground state.", "In a crystal of molecules, the gap in r²SCAN+rVV10 was typically 35 to 45% narrower than by G₀W₀ in our tests."], "caution": "Some of these results are doubtful; see the notes after them.", "structure": {"cell": {"a": 5.676, "b": 15.705, "c": 6.621, "beta": 97.77}, "sites": [["C", "2a", 0.0091, 0, 0.4236], ["C", "2a", 0.0178, 0.7319, 0.0794], ["C", "2a", 0.0457, 0.7811, 0.2863], ["C", "2a", 0.0872, 0.8744, 0.0179], ["C", "2a", 0.1097, 0.4233, 0.688], ["C", "2a", 0.1594, 0.6514, 0.0686], ["C", "2a", 0.1764, 0.3598, 0.5244], ["C", "2a", 0.264, 0.7569, 0.4315], ["C", "2a", 0.2889, 0.1778, 0.169], ["C", "2a", 0.3284, 0.4476, 0.8363], ["C", "2a", 0.3573, 0.0533, 0.6164], ["H", "2a", 0.0527, 0.3649, 0.3835], ["H", "2a", 0.0911, 0.6017, 0.16], ["H", "2a", 0.1465, 0.6302, 0.9108], ["H", "2a", 0.1895, 0.2001, 0.2891], ["H", "2a", 0.2457, 0.6917, 0.4831], ["H", "2a", 0.2812, 0.7995, 0.5629], ["H", "2a", 0.2616, 0.1094, 0.145], ["H", "2a", 0.2806, 0.4855, 0.9624], ["H", "2a", 0.2924, 0.1164, 0.5692], ["H", "2a", 0.3217, 0.0401, 0.7709], ["H", "2a", 0.3461, 0.663, 0.1234], ["H", "2a", 0.358, 0.3696, 0.4936], ["H", "2a", 0.4237, 0.762, 0.3573], ["H", "2a", 0.4144, 0.3892, 0.8977], ["H", "2a", 0.4528, 0.4834, 0.7577], ["H", "2a", 0.4773, 0.1903, 0.2128], ["H", "2a", 0.4548, 0.5471, 0.3966], ["O", "2a", 0.0968, 0.9379, 0.9153], ["O", "2a", 0.1016, 0.5626, 0.5382], ["O", "2a", 0.117, 0.7945, 0.9459], ["O", "2a", 0.1612, 0.2781, 0.6164], ["O", "2a", 0.2234, 0.2239, 0.9835], ["O", "2a", 0.2398, 0.9886, 0.4829], ["N", "2a", 0.0548, 0.8697, 0.2173]], "relaxed_in": "r²SCAN+rVV10", "starting_structure": "a measured one from the Crystallography Open Database"}, "values": {"filled_shells": {"C 2p": {"electrons_per_atom": 2.6, "centre_eV": -4.71, "lower_mark_eV": -8.5, "upper_mark_eV": -2.2}, "H 1s": {"electrons_per_atom": 0.7, "centre_eV": -4.6, "lower_mark_eV": -9.7, "upper_mark_eV": -2.0}, "O 2p": {"electrons_per_atom": 4.4, "centre_eV": -3.36, "lower_mark_eV": -7.6, "upper_mark_eV": -0.5}, "N 2p": {"electrons_per_atom": 3.6, "centre_eV": -4.58, "lower_mark_eV": -10.4, "upper_mark_eV": 0.0}}, "shares_within_0.3_eV_of_the_valence_band_top_percent": {"O 2p": 46, "N 2p": 29, "C 2p": 17, "H 1s": 4, "the rest": 4}, "shares_within_0.3_eV_of_the_conduction_band_bottom_percent": {"C 2p": 54, "O 2p": 34, "H 1s": 2, "N 2p": 1, "the rest": 8}, "shares_of_the_highest_filled_state_percent": {"O 2p": 40, "N 2p": 31, "C 2p": 21, "H 1s": 3, "the rest": 5}, "shares_of_the_lowest_empty_state_percent": {"C 2p": 54, "O 2p": 34, "H 1s": 2, "N 2p": 1, "the rest": 8}}, "ground_state": {"method": "r²SCAN+rVV10", "program": "our DFT code", "energy_above_hull_meV_per_atom": 203, "magnetic_order": "none"}, "notes_on_the_results": {"notes": ["What a shell has below the lowest energy that is counted, as in the 2s bands of N, O and F, is left out, so its count can be short. That limit may run through a band here, so the marks and centres of N 2p may depend on it."]}, "run_times": {"this_property": ["Our DFT code, r²SCAN+rVV10 single point with density of states (70 atoms, 60 k-points, 360-point k-mesh for the density of states): 3.8 min on 16 vCPUs (AMD EPYC)."]}}